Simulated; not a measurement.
{"formula": "RbLa2CuS4", "space_group": "Cmcm", "property": "Bader charges", "method": {"name": "r²SCAN+rVV10, with Bader's analysis of the density", "program": "our DFT code", "known_error": "In our tests on over 100 crystals, our DFT code's and VASP's mean charges of an element differed by 0.01 e in the median, and by about 0.3 e at most, in perchlorates, where our DFT code's match a calculation with all the electrons."}, "notes": ["Sites are numbered by element in the order of the structure's list, and are given only where an element's atoms differ by 0.05 e or more.", "A Bader charge is not an oxidation state: in a salt it's usually smaller, and in an alloy it also counts how the atoms share the space.", "Our own script averages the atoms' charges, and gives any maximum of the density on a bond between two like atoms of a non-metal or metalloid to those atoms.", "The remaining notes are on the crystal's structure and ground state.", "r²SCAN+rVV10 puts Cu's and Ag's filled d levels too high, so such a compound's gap is typically 0.6 to 1.1 eV too narrow, and can close."], "values": {"mean_charges_e": {"Rb": 0.82, "La": 1.89, "Cu": 0.45, "S": -1.26}, "charges_of_unlike_sites_e": {"S1": -1.36, "S2": -1.18, "S3": -1.25}, "mean_basin_volumes_Å3": {"Rb": 27.0, "La": 21.1, "Cu": 14.4, "S": 31.3}}, "structure": {"cell": {"a": 4.146, "b": 14.274, "c": 14.105}, "sites": [["Rb", "4c", 0, 0.1042, 0.25], ["La", "8f", 0, 0.3654, 0.0604], ["Cu", "4c", 0, 0.8337, 0.25], ["S", "4a", 0, 0, 0], ["S", "4c", 0, 0.4225, 0.25], ["S", "8f", 0, 0.2607, 0.6154]], "relaxed_in": "r²SCAN+rVV10", "starting_structure": "a calculated one, made by putting other elements into a structure from the Materials Project or the Crystallography Open Database and relaxing it with the learned potential PET-OMat"}, "ground_state": {"method": "r²SCAN+rVV10", "program": "our DFT code", "energy_above_hull_meV_per_atom": 0, "magnetic_order": "none"}, "run_times": {"this_property": ["Our DFT code, r²SCAN+rVV10 single point with Bader charges (16 atoms, 96 k-points): 24 s on 16 vCPUs (Intel Xeon)."]}}